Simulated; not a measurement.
{"formula": "ScMnSi", "space_group": "P4/nmm", "property": "optical response and colour of a metal", "method": {"name": "r²SCAN", "program": "dft", "known_error": "In our tests on 21 metals, its reflectance near 633 nm missed the measured one by 4 percentage points in the median, but by 19 to 28 in copper, TiN and AuAl₂, and in an earlier test by 38 in VN."}, "notes": ["The spectrum is that of independent particles, without local fields or spin–orbit coupling. The free electrons' damping isn't calculated, but taken as 0.1 eV. The transitions between bands are smeared by 0.1 eV, and their lifetimes, which would smooth peaks and dips, are left out.", "A reflectance is a flat surface's at normal incidence, and the colour is that of its mirror reflection in daylight. They and ε are means over polarisations. The film is free-standing and has that mean ε, and the sunlight is AM1.5G. The sphere is far smaller than the wavelength, and a value for a range is a mean over photon energy.", "These are the figures of the magnetic order that is given, and can change much with that order. The plasma energy and colour can be far off if the moments are false.", "The lowest plasmon is taken as the first energy at which ε₁ rises through zero with an ε₂ under 2, or under 5 if that zero is sharp. The strongest peak of energy loss can lie far higher. Over 8 eV ε₁ often grazes zero, so the plasmon can be many eV wide, and another zero could have counted. Its energy hasn't been tested against measurement.", "The remaining notes are on the crystal's structure and ground state.", "r²SCAN can give a metal moments that are too large, or that the real one lacks, and can choose the wrong order.", "r²SCAN's large moments on Mn made several metals' volumes over 5% too large in our tests."], "caution": "The crystal's structure or ground state is in some doubt; see the notes after the results.", "values": {"unscreened_plasma_energy_of_free_electrons_eV": 1.78, "least_unscreened_plasma_energy_over_polarisations_eV": 1.66, "polarisation_of_plasmon_and_onset": "along c", "lowest_plasmon_eV": 16.63, "interband_onset_eV": null, "reflectance_percent": {"450 nm": 43, "550 nm": 49, "633 nm": 49, "650 nm": 50}, "permittivity_at_633_nm": {"ε1": 3.1, "ε2": 17}, "interband_ε2": {"0.5 eV": 26, "0.75 eV": 31, "1 eV": 29, "1.25 eV": 27, "1.5 eV": 23, "2 eV": 17, "3 eV": 13, "5 eV": 8.8}, "colour_CIELAB": {"L*": 75, "a*": -3, "b*": 5, "C*": 6}, "sunlight_absorbed_by_an_opaque_piece_percent": 49, "daylight_through_a_10_nm_film_percent": 27, "width_of_hyperbolic_range_eV": 0.0, "absorption_of_a_small_sphere_in_water_um2_per_um3": {"400 to 700 nm": 16, "700 to 1350 nm": 4.9}, "mean_interband_ε2_from_800_to_2500_nm": 27}, "structure": {"origin_choice": 2, "cell": {"a": 3.839, "c": 6.803}, "sites": [["Sc", "2c", 0.25, 0.25, 0.3456], ["Mn", "2a", 0.75, 0.25, 0], ["Si", "2c", 0.25, 0.25, 0.7624]], "relaxed_in": "r²SCAN", "starting_structure": "a calculated one from the Open Quantum Materials Database"}, "ground_state": {"method": "r²SCAN", "program": "dft", "energy_above_hull_meV_per_atom": 33, "magnetic_order": "antiferromagnetic"}, "notes_on_the_results": {"notes": ["The free electrons' plasma energy is 1.78 eV (1.7 across c and 2.0 along c). The plasmon is given for light polarised along c, where the crystal conducts best. That polarisation's ε₁ first rises through zero at 0.22 eV, but with an ε₂ of 79 that is too damped to count as a plasmon. The lowest zero that is sharp, or has little loss, is the plasmon at 16.63 eV.", "Up to 8 eV, the mean ε₂ of the transitions between bands has a local peak of 35 at 0.8 eV. For light polarised along c, the ε₂ of the transitions between bands is already over 1 at 0.3 eV, the lowest energy that is looked at, so no onset is given. A clear window, in which it stays under 1 just above the plasmon, is looked for only where the plasmon lies under 5 eV.", "At 633 nm, depending on the polarisation, it reflects 51% across c and 44% along c, a contrast of 7 points.", "The absorption of a small sphere of it in water has no strong, clear peak between 0.5 and 5 eV, but rises to 52 μm² per μm³ by 5 eV. The sphere's plasmon needs ε₁ near −3.5 and a small ε₂.", "From 5.00 eV to 5.41 eV, ε₁ is negative for one polarisation and positive for another, and that is the widest of several such stretches. But to count as hyperbolic it has to be larger in size than ε₂ in both, and no such range is 0.05 eV wide. Within that stretch it comes nearest at 5.24 eV, where ε is 1.0 + 8.3i across c and −1.2 + 9.3i along c.", "The remaining notes are on the crystal's structure and ground state.", "The crystal lies 33 meV per atom above another structure of this formula, one built by analogy with a form of ScFeSi, in space group Pnma.", "Another structure of this formula, one from the Materials Project in space group P-62m, lies 24 meV per atom below the crystal."]}, "run_times": {"this_property": ["r²SCAN single point with independent-particle optics (6 atoms, 1,024 k-points, 82 bands, k·p interpolation between the k-points, spin-polarised): 93 s on 4 vCPUs (AMD EPYC)."]}}